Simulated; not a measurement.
{"formula": "CaMgPd2Ga2", "space_group": "P-3m1", "property": "electric field gradients and quadrupole couplings", "method": {"name": "r²SCAN", "program": "our DFT code", "known_error": "In our tests on 74 crystals, 83 quadrupole couplings of various elements lay typically 10% from the measured ones, and within 25% four times in five, though small ones can be far off."}, "notes": ["The gradients are for atoms at rest. Vzz is the tensor's principal value of largest size. A coupling is the size of eQVzz/h, for the isotope's tabulated quadrupole moment Q (Stone, IAEA, INDC(NDS)-0833, 2021).", "The gradient at Pd is what is left of large parts that cancel. In our repeats of gradients over 0.3 × 10²¹ V/m² that passed our other checks, our DFT code's and VASP's sizes differed by over a quarter at 3 of 36 sites of Pd and 12 of 55 of Pt."], "caution": "Some of these results are doubtful; see the notes after them.", "values": {"sites": {"Ca": {"Vzz_1e21_V_per_m2": -1.13, "asymmetry": 0.0, "isotope": "43Ca", "quadrupole_coupling_size_MHz": 1.11, "highest_NQR_line_MHz": 0.238}, "Mg": {"Vzz_1e21_V_per_m2": 1.02, "asymmetry": 0.0, "isotope": "25Mg", "quadrupole_coupling_size_MHz": 4.92, "highest_NQR_line_MHz": 1.47}, "Pd": {"Vzz_1e21_V_per_m2": 3.15, "asymmetry": 0.0, "isotope": "105Pd", "quadrupole_coupling_size_MHz": 50.3, "highest_NQR_line_MHz": 15.1}, "Ga": {"Vzz_1e21_V_per_m2": 6.65, "asymmetry": 0.0, "Vzz_axis": "along c (towards a neighbouring Pd)", "isotope": "69Ga", "quadrupole_coupling_size_MHz": 27.5, "highest_NQR_line_MHz": 13.8}}}, "structure": {"cell": {"a": 4.367, "c": 6.927}, "sites": [["Ca", "1a", 0, 0, 0], ["Mg", "1b", 0, 0, 0.5], ["Pd", "2d", "1/3", "2/3", 0.3198], ["Ga", "2d", "1/3", "2/3", 0.7086]], "relaxed_in": "r²SCAN", "starting_structure": "a calculated one from the Alexandria database"}, "ground_state": {"method": "r²SCAN", "program": "our DFT code", "energy_above_hull_meV_per_atom": 11, "magnetic_order": "none"}, "notes_on_the_results": {"notes": ["By Löwdin's projections, Ga's p orbital along the axis of Vzz holds 0.78 electrons, and the two across it 0.91 each on average. These counts move charge from anions to cations, so they compare only between sites with like neighbours, and to about 0.03 electron. In our tests an imbalance of under 0.2 electron followed the gradient poorly.", "At Ca, Mg and Pd, a coarser mesh of k-points may change the gradient by up to a quarter, or by 0.04 × 10²¹ V/m² where it is small."]}, "run_times": {"this_property": ["Our DFT code, r²SCAN single point with electric field gradients (6 atoms, 3,600 k-points): 13 s on 16 vCPUs (AMD EPYC).", "Our DFT code, r²SCAN single point with electric field gradients (6 atoms, 2,025 k-points): 26 s on 4 vCPUs (AMD EPYC).", "Our DFT code, r²SCAN single point (6 atoms, 847 k-points): 19 s on 4 vCPUs (AMD EPYC).", "Together these used 6.5 vCPU-minutes."]}}